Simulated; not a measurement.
{"formula": "C18H8N4O2", "space_group": "C2/m", "property": "electric field gradients and quadrupole couplings", "method": {"name": "r²SCAN+rVV10", "program": "dft", "known_error": "In our tests on 74 crystals, 83 quadrupole couplings of various elements lay typically 10% from the measured ones, and within 25% four times in five, though small ones can be far off."}, "notes": ["The gradients are for atoms at rest. Vzz is the tensor's principal value of largest size. A coupling is the size of eQVzz/h, for the isotope's tabulated quadrupole moment Q (Stone, IAEA, INDC(NDS)-0833, 2021). A site's number counts its element's sites in the structure's order.", "Our tests had no ²H, and no ¹⁴N in a molecule. Where water or a CH₃, NH₃ or NH₄ group turns, a measured coupling is an average, and can be far smaller."], "caution": "The crystal's structure or ground state is in some doubt; see the notes after the results.", "values": {"sites": {"C1": {"Vzz_1e21_V_per_m2": 4.58, "asymmetry": 0.19}, "C2": {"Vzz_1e21_V_per_m2": 2.71, "asymmetry": 0.73}, "C3": {"Vzz_1e21_V_per_m2": 3.47, "asymmetry": 0.39}, "C4": {"Vzz_1e21_V_per_m2": 2.51, "asymmetry": 0.36}, "C5": {"Vzz_1e21_V_per_m2": 3.9, "asymmetry": 0.22}, "H1": {"Vzz_1e21_V_per_m2": 2.75, "asymmetry": 0.06, "isotope": "2H", "quadrupole_coupling_size_MHz": 0.19, "highest_NQR_line_MHz": 0.146}, "H2": {"Vzz_1e21_V_per_m2": 2.71, "asymmetry": 0.03, "isotope": "2H", "quadrupole_coupling_size_MHz": 0.187, "highest_NQR_line_MHz": 0.141}, "O": {"Vzz_1e21_V_per_m2": -17.8, "asymmetry": 0.19, "isotope": "17O", "quadrupole_coupling_size_MHz": 11.0, "highest_NQR_line_MHz": 3.29}, "N": {"Vzz_1e21_V_per_m2": -10.4, "asymmetry": 0.47, "Vzz_axis": "at 55° to its shortest bond (to C)", "isotope": "14N", "quadrupole_coupling_size_MHz": 5.14, "highest_NQR_line_MHz": 4.45}}}, "structure": {"cell": {"a": 10.333, "b": 15.953, "c": 3.683, "beta": 93.72}, "sites": [["C", "4i", 0.1281, 0, 0.2057], ["C", "8j", 0.0611, 0.2306, 0.1012], ["C", "8j", 0.0603, 0.3729, 0.1033], ["C", "8j", 0.0618, 0.0794, 0.0989], ["C", "8j", 0.1213, 0.154, 0.1977], ["H", "8j", 0.1076, 0.4313, 0.186], ["H", "8j", 0.2133, 0.1553, 0.3565], ["O", "4i", 0.2338, 0, 0.3788], ["N", "8j", 0.1205, 0.3036, 0.2046]], "relaxed_in": "r²SCAN+rVV10", "starting_structure": "a measured one from the Crystallography Open Database"}, "ground_state": {"method": "r²SCAN+rVV10", "program": "dft", "energy_above_hull_meV_per_atom": 273, "magnetic_order": "none"}, "notes_on_the_results": {"notes": ["By Löwdin's projections, N's p orbital along the axis of Vzz holds 1.61 electrons, and the two across it 1.11 each on average. These counts move charge from anions to cations, so they compare only between sites with like neighbours, and to about 0.03 electron. In our tests such counts followed large changes of a gradient, but not always those of about 10%.", "The remaining notes are on the crystal's structure and ground state.", "Its volume ends 6% smaller than in the measured structure from which it began. The calculation leaves out thermal and zero-point expansion.", "In our tests on crystals of molecules, so narrow a gap in r²SCAN+rVV10 was typically 25 to 40% narrower than HSE06's, which may itself be too narrow."]}, "run_times": {"this_property": ["r²SCAN+rVV10 single point with electric field gradients (32 atoms, 144 k-points): 10 s on 16 vCPUs (Intel Xeon).", "r²SCAN+rVV10 single point (32 atoms, 144 k-points): 10 s on 16 vCPUs (AMD EPYC).", "Together these used 5.3 vCPU-minutes."]}}